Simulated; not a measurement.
{"molecule": "Sn(NHMe)(NEtMe)", "what": "The cross section and rate for the ionisation of (ethylmethylamido)(methylamido)tin by electrons, with its polarisability, in the gas", "formula": "C4H12N2Sn", "ligands": {"NHMe": "methylamido", "NEtMe": "ethylmethylamido"}, "about": "Each species is calculated as one molecule in vacuum, in its lowest form found. Molecules are chosen to fill series, and some have never been made.", "series": ["The ions of M(NHMe)(NEtMe), in the gas"], "method": {"structure": "The lowest form found of the neutral, a singlet, from starts that the learned potential OrbMol-v2 proposed. It was relaxed in ωB97X-D3(BJ), in PySCF.", "cross_section": "The binary-encounter-Bethe (BEB) model of Kim and Rudd (Phys. Rev. A 50, 3954), a formula with no fitted constant, on the binding and kinetic energies of Hartree–Fock orbitals from PySCF 2.15.1. Those are in def2-TZVP. The level with the largest share (90%) of the orbital that ωB97X-D3(BJ)'s ion lacks is moved to ωB97M-V's vertical ionisation energy, as is any that lies above that, and the others keep Hartree–Fock's energies, which are often too deep. The rates depend strongly on those levels, so they're rougher than the peak. It's the total over all the ions that a collision gives, but leaves out excitation followed by autoionisation. Orbitals of like energies are listed together. Atoms beyond Ne have that basis uncontracted, and SBKJC core potentials, after Huo and Kim (Chem. Phys. Lett. 319, 576). Ionisation from those cores is left out.", "on_G₀W₀'s_levels": "The same sum, on ωB97X-D3(BJ)'s orbitals in that basis, with their binding energies from PySCF's G₀W₀ (density-fitted, by analytic continuation), and with no level moved. Each estimates a band of the photoelectron spectrum, without spin–orbit coupling, though beyond about 20 eV a real band often breaks up into satellites. Levels that DFT puts deeper than 40 eV only keep DFT's energies, and are marked so. A level's make-up is Löwdin's, in the free atoms' orbitals.", "dipole_and_polarisability": "ωB97M-V without its VV10 term, in PySCF, with all electrons in x2c-TZVPPall and diffuse functions. The polarisability is the electronic part alone, from the dipole in small static fields."}, "checks_against_measurements": ["On 13 measured peak cross sections of main-group molecules (etchants, CO2 and halides of Si, Ga, Ge and Sn), BEB on Hartree–Fock's levels is off by a mean of 1.54 Å² (20.6%), and it misses the limits that were set beforehand (20% in values, 50% in their differences, and 85% of those with the right sign). Its mean signed error is -9.8%, and its largest is 3.71 Å². Its differences between related molecules are 38% off, and 10 of the 11 that are clearly not zero have the right sign. On those 13, BEB on G₀W₀'s levels is off by 22.7%, and misses the limits too. On 7 more (alcohols, oxides of nitrogen and C2H2), which are too few to judge, the two are off by 12.5% and 20.6%, or 16.1% and 19.5% with a rough value for SiMe4.", "The rates, and the cross sections away from the peak, aren't checked.", "On 240 measured photoelectron bands up to 20 eV, of 50 small closed-shell molecules with no metal (matched in order), G₀W₀ is off by a mean of 0.24 eV (1.6%) and at most 1.0 eV, which passes the limit of 3% that was set beforehand. On 58 measured first bands of closed shells, many with heavy atoms, G₀W₀ is off by a mean of 0.15 eV (1.3%) and at most 0.5 eV, which passes the limit of 3% that was set beforehand. Radicals' aren't checked.", "On 16 measured polarisabilities (of hydrides, halides, three metallocenes and OsO4), ωB97M-V is off by a mean of 0.31 Å³ (3.6%), which passes the limit of 6% that was set beforehand, as do its trends. It had no case like this one, so this counts as unchecked."], "vertical_ionisation_energy_eV": {"ωB97M-V": 7.66, "PBE0-D3(BJ)": 7.4, "r²SCAN-D4": 7.25, "B2GP-PLYP-D3(BJ)": 7.62, "CCSD(T)": 7.69}, "Hartree–Fock_orbitals_[binding_eV,kinetic_eV,electrons]": [[8.9, 40.5, 2, "moved to the ionisation energy"], [9.0, 20.2, 2], [9.9, 36.2, 2], [12.0, 37.0, 2], [13.0, 32.3, 2], [13.7, 30.1, 2], [14.0, 29.3, 2], [14.7, 31.0, 4], [15.5, 32.7, 2], [15.6, 26.6, 2], [15.9, 28.8, 2], [16.7, 29.2, 2], [17.5, 28.6, 2], [17.9, 25.9, 2], [21.6, 35.5, 2], [24.0, 37.4, 4], [27.1, 36.9, 2], [30.9, 47.0, 2], [32.0, 45.2, 2], [305.7, 436.0, 8], [422.4, 601.9, 4]], "BEB_cross_section_Å²": {"8 eV": 0.0704, "10 eV": 0.757, "12 eV": 1.86, "15 eV": 3.8, "20 eV": 8.07, "30 eV": 14.2, "50 eV": 19.1, "70 eV": 20.0, "100 eV": 19.2, "200 eV": 15.0, "500 eV": 8.7, "1000 eV": 5.24}, "its_peak": {"eV": 70, "Å²": 20.0}, "BEB_rate_coefficient_for_Maxwellian_electrons_m³_per_s": {"kT = 2 eV": {"value": 9.8e-16, "with_the_methods'_highest_and_lowest_ionisation_energies": [9.7e-16, 1.1e-15]}, "kT = 3 eV": {"value": 6e-15, "with_the_methods'_highest_and_lowest_ionisation_energies": [6e-15, 6.6e-15]}, "kT = 5 eV": {"value": 3.2e-14, "with_the_methods'_highest_and_lowest_ionisation_energies": [3.2e-14, 3.4e-14]}, "kT = 10 eV": {"value": 1.5e-13, "with_the_methods'_highest_and_lowest_ionisation_energies": [1.5e-13, 1.5e-13]}}, "on_G₀W₀'s_levels": {"G₀W₀_levels_[binding_eV,kinetic_eV,electrons,make-up]": [[7.9, 43.2, 2, "78% N 2p"], [8.9, 22.1, 2, "35% Sn 5p, 35% Sn 5s"], [8.9, 35.6, 2, "66% N 2p"], [11.2, 38.2, 2, "43% N 2p, 23% H 1s"], [12.3, 32.7, 2, "48% C 2p, 39% H 1s"], [12.9, 30.7, 2, "52% C 2p, 35% H 1s"], [13.2, 29.4, 2, "54% C 2p, 31% H 1s"], [13.8, 31.8, 4, "54% C 2p, 29% H 1s"], [14.4, 32.9, 2, "40% C 2p, 29% N 2p"], [14.6, 28.1, 4, "55% C 2p, 26% H 1s"], [15.4, 30.2, 2, "53% C 2p, 22% N 2p"], [16.1, 29.0, 2, "38% C 2p, 32% N 2p"], [16.4, 25.8, 2, "33% N 2p, 30% C 2p"], [19.3, 36.1, 2, "29% H 1s, 24% C 2p"], [21.2, 39.3, 2, "34% H 1s, 31% C 2s"], [21.5, 37.6, 2, "37% C 2s, 31% H 1s"], [23.7, 38.0, 2, "53% C 2s, 27% H 1s"], [26.4, 47.7, 2, "48% N 2s"], [27.1, 45.7, 2, "41% N 2s, 28% C 2s"], [279.8, 435.5, 8, "99% C 1s", "DFT's"], [391.4, 601.4, 4, "100% N 1s", "DFT's"]], "BEB_cross_section_Å²": {"8 eV": 0.0164, "10 eV": 0.834, "12 eV": 2.04, "15 eV": 4.44, "20 eV": 9.4, "30 eV": 16.2, "50 eV": 21.3, "70 eV": 22.1, "100 eV": 21.1, "200 eV": 16.4, "500 eV": 9.44, "1000 eV": 5.68}, "its_peak": {"eV": 68, "Å²": 22.1}, "BEB_rate_coefficient_for_Maxwellian_electrons_m³_per_s": {"kT = 2 eV": 1.1e-15, "kT = 3 eV": 6.8e-15, "kT = 5 eV": 3.7e-14, "kT = 10 eV": 1.7e-13}, "agreement": "Its first level, at 7.91 eV, is 3% above ωB97M-V's vertical ionisation energy. Its peak is 11% above that on Hartree–Fock's levels, and its rate at kT = 3 eV is 13% above theirs."}, "in_ωB97M-V": {"dipole_moment_D": 0.55, "mean_polarisability_Å³": 17.1}, "atoms_in_ωB97X-D3(BJ)_Å": "Sn 0.000 0.000 0.000; C -1.357 -1.664 -2.210; N -0.114 -1.248 -1.584; H -1.424 -1.360 -3.271; H -2.211 -1.198 -1.689; H -1.511 -2.758 -2.165; H 0.701 -1.660 -2.015; C 3.403 -1.931 -0.399; C 2.949 -0.539 -0.845; N 2.023 0.099 0.075; C 2.667 0.762 1.194; H 3.889 -1.893 0.589; H 4.124 -2.364 -1.113; H 2.540 -2.611 -0.323; H 2.480 -0.606 -1.841; H 3.834 0.114 -0.979; H 3.353 1.562 0.854; H 1.913 1.229 1.850; H 3.257 0.067 1.823", "run_times": ["ωB97X-D3(BJ) relaxations of a neutral species, with its vibrations, and its single points in four functionals and with spin–orbit coupling, and its ions at that structure, its Hartree–Fock orbitals and its dipole in small fields, in PySCF (19 atoms): 906 s on 8 vCPUs (AMD EPYC).", "ωB97X-D3(BJ) single points of a neutral and its cation, with the neutral's Hartree–Fock orbitals and G0W0 levels, in PySCF (19 atoms): 96 s on 8 vCPUs (Intel Xeon)."]}